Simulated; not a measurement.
{"formula": "LaMg2NbN4", "space_group": "Pmn2_1", "property": "point defect", "of": {"defect": "Nb vacancy"}, "method": {"name": "r²SCAN supercell at one k-point, searched from several starting structures in PBEsol, relaxed in VASP, given its energies by single points in our DFT code, corrected for its size, and set against HSE06's band edges", "program": "VASP 6.6.1 for the supercells' structures, with our DFT code for their energies, our DFT code for the band edges and the permittivity, and pydefect 0.10.1 for the correction", "known_error": "This sort of defect wasn't checked systematically, but donors' levels deeper than 0.1 eV were 0.4 eV from measured ones on average, and anion vacancies' 0.6 eV; formation energies were 0.5 eV off for Schottky and Frenkel pairs, nearly all in halides, and a like calculation of neutral oxygen vacancies was 0.8 eV off. All those tests but the oxygen vacancies' had VASP's energies for the supercells, and not our DFT code's. The cells weren't relaxed again in our DFT code, which would usually change the energies only slightly. A capture's relaxation and emission peak are more sensitive to that."}, "notes": ["Charges from +3 to −5 were calculated, in a supercell of 64 atoms whose images lie 10.9 Å apart. There, at one mean-value k-point, away from Γ, VASP relaxed 69 defect structures with PBEsol, and then, with r²SCAN, the best at each charge that the defect held. A relaxation stops, often at its first step in the second functional, once it is predicted to gain under 4 meV more in the first or 8 meV in the second, and that gain is counted. One that runs out of steps may have up to 50 meV left. The size correction (after Kumagai and Oba) uses a static permittivity of 11.6 to 15.5 by axis.", "N₂ is taken as no richer than at 1000 K and 1 bar, and all else is at 0 K.", "The remaining notes are on the crystal's structure and ground state.", "The gap in r²SCAN is typically 20 to 30% too narrow, by our tests."], "values": {"host_band_gap_eV": 3.5, "stable_charges": [3, 1, -1, -5], "further_charges_may_be_stable": true, "transition_levels": [{"charges": "+3/+1", "above_valence_band_eV": 1.22, "below_conduction_band_eV": 2.29}, {"charges": "+1/-1", "above_valence_band_eV": 2.25, "below_conduction_band_eV": 1.25}, {"charges": "-1/-5", "above_valence_band_eV": 2.6, "below_conduction_band_eV": 0.91}], "formation_energy_with_fermi_level_at_valence_band_top_eV": {"+3": 1.75, "+2": 3.31, "+1": 4.19, "0": 6.46, "-1": 8.69, "-2": 11.73, "-3": 14.68, "-4": null, "-5": null}, "formation_energy_with_fermi_level_in_mid_gap_eV": 5.94, "growth_for_these_energies": {"favours_the_defect": "most", "chemical_potentials_from_elements_at_0_K_eV": {"Nb": -2.66}, "in_equilibrium_with": ["the phases into which the crystal would decompose, in its place", "N₂ gas at 1000 K and 1 bar", "solid Mg₂NbN₃ from the Materials Project", "solid Mg₃N₂ from the Materials Project"]}, "opposite_growth": {"chemical_potentials_from_elements_at_0_K_eV": {"Nb": -1.04}, "in_equilibrium_with": ["the phases into which the crystal would decompose, in its place", "solid Mg₂NbN₃ from the Materials Project", "solid Mg₃N₂ from the Materials Project", "solid MgNb₂N₃ from our own calculations"], "adds_to_formation_energy_eV": 1.62}, "unpaired_electrons": {"+3": 0, "+1": 0, "-1": 2, "-5": null}, "capture_of_a_carrier": {"charge_before": 3, "captures": "electron", "zero_phonon_line_eV": 1.95, "relaxation_energy_eV": 0.91, "mean_phonon_energy_meV": null, "huang_rhys_factor": null, "classical_barrier_to_nonradiative_capture_eV": null, "emission_peak_if_radiative_eV": 1.04, "emission_width_at_300_K_eV": 0.54}}, "structure": {"cell": {"a": 7.4, "b": 5.938, "c": 5.465}, "sites": [["La", "2a", 0, 0.1776, 0], ["Mg", "4b", 0.2493, 0.3316, 0.4846], ["Nb", "2a", 0, 0.8056, 0.4797], ["N", "2a", 0, 0.1352, 0.5322], ["N", "2a", 0, 0.786, 0.1245], ["N", "4b", 0.2162, 0.6608, 0.6055]], "relaxed_in": "r²SCAN", "starting_structure": "a calculated one from the Alexandria database"}, "ground_state": {"method": "r²SCAN", "program": "our DFT code", "energy_above_hull_meV_per_atom": 10, "magnetic_order": "none"}, "notes_on_the_results": {"notes": ["Aligned by the mean electrostatic potential, HSE06's valence-band top lies 0.52 eV below r²SCAN's, and its conduction-band bottom 0.13 eV above r²SCAN's, whose gap is 2.85 eV with the supercell's settings. Unless it is said below, a deep level stays put while those edges move, so its depth changes by that edge's shift.", "The formation energies and levels are from single points in our DFT code with r²SCAN, at the same k-point, on the structures that VASP relaxed: the perfect cell's and the defect's at charges of +3, +2, +1, 0, −1, −2, −3, −4 and −5. The elements' energies are our DFT code's too, as the chemical potentials are. The structures, the spins, the orbitals that decide which states count and the relaxation that follows a capture are VASP's. So are r²SCAN's own gap and band edges above.", "The level (+3/+1) takes more than one electron at once (negative U), and there the charge +2 lies 0.33 eV higher. The level (+1/−1) takes more than one electron at once, but there the charge 0 lies 0.02 eV higher, so near that a negative U isn't shown. The level (−1/−5) takes more than one electron at once, but a charge between may be stable, so a negative U isn't shown.", "At a charge of −5, one La atom nearby moves 3.2 Å, into the empty site, and then has 4 N at 2.28 to 2.44 Å. At a charge of −1, with two unpaired electrons and 83% of the atoms' spin on two N, one N atom nearby moves 1.1 Å, and then has 1 N at 1.28 Å, while 2 other N atoms move 1.0 to 1.1 Å. At a charge of +1, one N atom nearby moves 1.9 Å, into the empty site, and then has 2 N at 1.34 Å. At a charge of +3, one N atom nearby moves 2.1 Å, into the empty site, and then has 2 N at 1.35 Å, while one other N atom moves 1.9 Å towards the site, and 4 atoms have between them formed 3 N–N bonds of 1.35 to 1.42 Å.", "At a charge of −3 it or the atoms near it can rearrange, but the best such structure that was found misses being stable by 0.79 eV where it comes nearest: one La atom nearby moves 2.6 Å towards the site, and then has 5 N at 2.29 to 2.71 Å, and two N have formed a bond of 1.59 Å.", "These energies put the crystal 10 meV per atom above its competing phases of other formulas, which is within the functional's error, so it is taken as level with them, which narrows the chemical potentials' range or fixes them.", "At a charge of +3 the defect can capture an electron from the conduction-band bottom, which frees 1.95 eV. The atoms then rearrange, by 18.5 amu^½ Å in mass-weighted distance, and give 0.91 eV to phonons, so the emission peaks at 1.04 eV. Of that relaxation, 0.15 eV is the correction for the cell's size, mostly for the ions' polarisation beyond it. The motion and its forces are only those within the cell. An atom moves by 1.5 Å or more, so that distance is too long if a like site lies nearer. By the forces that set off that motion, the phonons' mean energy is 33 meV, and so the Huang–Rhys factor is 28. That makes the band 0.41 eV wide at half its height in the cold, and 0.54 eV at 300 K. The two states' parabolas cross 0.30 eV up, which is the classical barrier to capture without light. Any error in HSE06's gap passes into these energies. This capture is at the level (+3/+2), 1.55 eV above the valence-band top and 1.95 eV below the conduction-band bottom. That isn't among the levels above, since the state at a charge of +2 misses being stable by 0.33 eV where it comes nearest. In that state, with one unpaired electron and 87% of the atoms' spin on three N, one N atom nearby moves 2.2 Å, into the empty site, and then has 2 N at 1.25 to 1.31 Å. One pair of parabolas doesn't describe so long a move, so the phonons' energy, the Huang–Rhys factor and the barrier can't be trusted. In our tests in GaN, this method's emission peaks were 0.15 to 0.9 eV too low.", "At a charge of −3 or above, the vacancy's holes can bond the anions around it in many ways. So further starting structures brought those anions together, or moved one towards the empty site. The most promising new structures, if any, were also relaxed in r²SCAN, and count where it finds them clearly lower. A still lower one isn't ruled out. Much of the conduction-band bottom lies on La, whose 4f levels r²SCAN misplaces, so the defect's levels are less sure than usual. At a charge of −5 the correction for the cell's size is 4.4 eV. It takes the charge as a point, and hasn't been tested here at so high a charge, so what rests on that state is less sure than usual.", "The size correction reaches 4.4 eV, so the energy at a charge of −3, −4 and −5 is less sure. Each charge's spin was chosen at a k-point that splits degenerate levels, and in PBEsol unless another came close there, so a higher one may be the true one. At a charge of −5 it has in effect become La on Nb's site beside a vacancy of La. No barrier to that change was calculated, so a plain vacancy may persist, with other levels. Only the nearest neighbours are listed, so longer bonds may be left out. HSE06 often makes so wide a gap too narrow, by a few tenths of an eV or, in the widest, by over 2 eV, so levels may lie further from one edge or both than is given, and one just inside the true gap may be missed. The edges' error also passes into the formation energies of charged states, and of those with a shallow or localised carrier.", "Separate calculations, on this crystal or similar ones, suggest that, at a charge of −3, −4 or −5, the vacancy may have a lower structure than this search found. So the values that this is estimated to change most aren't given, and others may be off by some tenths of an eV. The other values and notes are for the structures that were found, which may persist behind a barrier that wasn't calculated."]}, "run_times": {"this_property": ["Our DFT code, r²SCAN single point (16 atoms, 36 k-points): 10 s on 4 vCPUs (AMD EPYC).", "Our DFT code, HSE06 single point with band energies (16 atoms, 54 k-points, bands at 2 k-points): 1.7 min on 16 vCPUs (Intel Xeon).", "Our DFT code, r²SCAN single point with band energies (16 atoms, 72 k-points, bands at 4 k-points): 28 s on 4 vCPUs (Intel Xeon).", "Our DFT code, r²SCAN DFPT Γ-point phonons, permittivity and Born charges with their ground state (16 atoms, 36 k-points, further k-points of its own for the field's response): 41 s on 16 vCPUs (Intel Xeon).", "pydefect, finite-size charge corrections, 81 runs: 2 to 4 s each on 4 vCPUs, summing to 3.3 min.", "Our DFT code, r²SCAN single point, 10 runs (1 k-point): from 23 s (64 atoms) to 2.1 min (63 atoms, spin-polarised) on 4 vCPUs (Intel Xeon), summing to 12 min.", "Its runs, timed or not, include those on the perfect crystal, and any on an element, but not those behind its hull of competing phases."]}}